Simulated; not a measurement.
{"what": "Modifying a surface, as before an etch: added H, on a monolayer of MoS₂", "coverage": "12 H atoms in the cell, which is 8.6 per nm², or 3/4 for each (1×1) cell of the unreconstructed face", "series": "The coverage changes, through 2, 4, 8, 12 and 16 in the cell.", "method": "Plane-wave PAW DFT in our DFT code, with a smooth cutoff centred on 570 eV, a Γ-centred 3×3 mesh, a dipole correction, and Gaussian smearing of 0.02 eV, extrapolated to zero. Slabs and gases were relaxed in r²SCAN+rVV10. RPBE, rev-vdW-DF2 and HSE06 are single points on the r²SCAN+rVV10 structures and lattice, and of those only rev-vdW-DF2 has dispersion. The cell keeps the untreated lattice, so a modified layer can be strained. Energies have no zero-point, thermal or spin–orbit terms, and none is a barrier. Each slab's energy had a search for lower electronic states, spin-polarised ones included (a lighter one in HSE06). Each gas is the lowest of a few shapes, in each functional's own lowest spin, which needn't be the measured ground state.", "starting_surface": "Mo₁₆S₃₂, over 139.5 Å². The sheet has the bulk crystal's lattice, and its lowest plane of atoms is held.", "search": "Basin hopping with short anneals, on the learned potentials PET-MAD-XS and PET-MAD-S (1.6), which have no spin, tried 21,226 structures, with the added atoms on the surface, in its bonds and beneath it. From the lowest, 200 more were tried on another learned potential. In at least one round the lowest there didn't count, as part of its layer had come off or stood too high. The lowest structures at a neighbouring coverage (after a further search) and with other added elements were also tried here, first on a learned potential. The structure shown was missed by this coverage's own search, and found by a further search from a neighbouring coverage's lowest. The surface's own atoms could move, but none was added or lost. A structure didn't count if a molecule had come off (but for a hydride that hydrogen bonds hold), if two like added atoms had bonded, if one lay among the held atoms, or if it stood over 6 Å above the starting top. DFT calculated 20 of them and relaxed 17, with PET-MAD-S choosing the optimiser's steps. DFT ranked them without spin, apart from the few that had a search for lower states, and then tried 4 of the others again with spin. The lowest in this cell needn't be the real surface's form, nor one that it can reach.", "known_errors": "This surface's values haven't been checked against measurements. On elemental metals, r²SCAN+rVV10 overbound 14 measured adatoms by a mean 12% of their bonds (0.41 eV), and RPBE erred by 5%. Against nine measured enthalpies of reactions among main-group gases, the bare electronic energies were off by a mean 2% (0.16 eV) in r²SCAN+rVV10, 8% in RPBE, 5% in rev-vdW-DF2 and 2% in HSE06. Against four of tungsten's fluorides, which also lack spin–orbit coupling, r²SCAN+rVV10 overbound by a mean 7% (0.9 eV). Removal energies haven't been checked against measurements, and aren't etch rates. They can jump by several eV between coverages, with how well the hole heals. Of about 1,600 whose remaining atoms another calculation also reached, a fifth were over 10% lower with the rest in its lowest known form. RPBE's removal energies can be far below the others'. In one test each on Si, TiN and HfO₂, relaxing the slabs in RPBE at its own volume raised them by 1, 5 and 19% (up to 0.65 eV), which closed under a fifth of that difference. A second search, twice as hard and from another seed, ended over 0.05 eV a cell above or below the first in 3 of 78 plain overlayers, and in 33 of 76 rebuilt layers. Those 33 differed by a median 3% of the mean reaction energy (0.04 eV), and four by over 10%. On the same structures and one k-point, VASP differed from our DFT code by a mean 0.7% in both 173 reaction energies (0.01 eV) and 100 removal energies (0.03 eV). Lower structures can still have been missed. A rebuilt layer's shift of levels depends on the structure that its search ended in, which all the methods share. In 76 such layers a second search moved it by a mean 22% (0.24 eV) in r²SCAN+rVV10, and by up to 2 eV, with a change of sign. It moved 78 plain overlayers' shifts by a mean 4%, and seven of those by 0.05 to 0.5 eV.", "doubts": ["Some of these results are doubtful; see the notes after them."], "lowest_structure_in_r²SCAN+rVV10": "Back bonds broken in the cell: 8. Added atoms that lie beneath a neighbour: 0. DFT also reached a lower structure, which doesn't count, as H₂S had come off it. The lowest that doesn't count lies 2.02 eV a cell below this one (19% of the first reaction's size).", "reaction_energies_eV (negative is downhill)": [{"reaction": "1/2 H₂(g) → H(surface)", "mean_from_the_starting_surface": {"r²SCAN+rVV10": 0.89, "RPBE": 0.98, "rev-vdW-DF2": 0.88, "HSE06": 0.92}, "methods_on_its_sign": "they agree", "mean_from_8_to_12_in_the_cell": {"r²SCAN+rVV10": 0.55, "RPBE": 0.73, "rev-vdW-DF2": 0.54, "HSE06": 0.62}}, {"reaction": "H(g) → H(surface)", "mean_from_the_starting_surface": {"r²SCAN+rVV10": -1.44, "RPBE": -1.31, "rev-vdW-DF2": -1.55, "HSE06": -1.34}, "methods_on_its_sign": "they agree"}], "taking_off_an_atom": {"about": "The energy to take one atom of the surface into the gas, alone or with ligands from within 5 Å. PET-MAD-S ranked up to 12 unlike atoms that have enough within that reach, mostly with only their own and the nearest others, and DFT relaxed what the easiest of those left behind. That had no further search, so each value is an upper bound on its reaction's energy in this cell. A lone atom was taken from a modified site. Bonds and moves are net changes, since a like atom can drop into the hole. Only these products were tried.", "from_this_surface": [{"leaves_as": "H₂S(g)", "its_unpaired_electrons_in_r²SCAN+rVV10": 0, "energy_eV": {"r²SCAN+rVV10": -0.79, "RPBE": -1.57, "rev-vdW-DF2": -0.56, "HSE06": -1.29}, "methods_on_the_sign": "they agree", "bonds_cut": {"Mo–S": 1, "Mo–H": 2}, "net_bonds_gained_by_the_rest": {"Mo–H": -1}, "its_ligands": "It had 1 of its 2 ligands, and took 1 from other atoms.", "atoms_tried": 10, "largest_move_of_the_rest_Å": 0.98}], "from_the_starting_surface": [{"leaves_as": "S(g)", "its_unpaired_electrons_in_r²SCAN+rVV10": 2, "energy_eV": {"r²SCAN+rVV10": 6.11, "RPBE": 5.17, "rev-vdW-DF2": 6.06, "HSE06": 5.93}, "methods_on_the_sign": "they agree", "bonds_cut": {"Mo–S": 3}, "atoms_tried": 1, "largest_move_of_the_rest_Å": 0.07}]}, "the_modified_layer": {"about": "All in r²SCAN+rVV10, as means over each group. For the surface's own atoms, two numbers are the values before and after the modification. Bonds are judged by distance. A back bond joins two of the starting surface's atoms, other than H and terminal groups, and counts as broken once it's 25% longer or another atom has gone into it. ICOHP (more negative for a stronger covalent bond, and not a bond energy) and the bond order ICOBI come from our DFT code's own, still provisional projection, and compare only between bonds of the same elements. Bader's charges are left out where their basins are in doubt. Löwdin's depend on the projection, and show only trends.", "added_atoms": [{"atoms": "6 H, bonded to 1 S", "height_over_those_Å": 0.36, "Bader_charge_e": 0.07, "Löwdin_charge_e": 0.13, "H–S": {"length_Å": 1.39, "range_Å": [1.34, 1.49], "ICOHP_eV": -6.5, "ICOBI": 0.81}}, {"atoms": "3 H, bonded to 3 Mo", "height_over_those_Å": 0.62, "Bader_charge_e": -0.36, "Löwdin_charge_e": -0.15, "H–Mo": {"length_Å": 1.949, "range_Å": [1.83, 2.04], "ICOHP_eV": -1.7, "ICOBI": 0.26}}, {"atoms": "3 H, bonded to 2 Mo", "height_over_those_Å": 0.91, "Bader_charge_e": -0.29, "Löwdin_charge_e": -0.11, "H–Mo": {"length_Å": 1.814, "range_Å": [1.73, 1.87], "ICOHP_eV": -2.31, "ICOBI": 0.36}}], "lowest_and_highest_added_atom_over_the_starting_top_Å": [-1.25, 1.84], "mean_distance_to_the_nearest_like_added_atom_Å": {"H": 2.07}, "the_surface's_atoms": [{"atoms": "2 Mo, bonded to 1 H of the added atoms", "rise_Å": -0.05, "Bader_charge_e": [1.33, 1.28], "change_of_Löwdin_charge_e": -0.01, "size_of_the_Hirshfeld_moment_μB": [0, 0.23], "back_bonds_an_atom": {"before": 6.0, "kept": 5.0, "broken": 1.0}, "kept_back_bonds": {"to": "S", "length_Å": [2.403, 2.389], "ICOHP_eV": [-3.46, -3.53], "ICOBI": [0.652, 0.652]}}, {"atoms": "5 Mo, bonded to 2 H of the added atoms", "rise_Å": 0.04, "Bader_charge_e": [1.33, 1.28], "change_of_Löwdin_charge_e": 0.01, "size_of_the_Hirshfeld_moment_μB": [0, 0.12], "back_bonds_an_atom": {"before": 6.0, "kept": 5.0, "broken": 1.0}, "kept_back_bonds": {"to": "S", "length_Å": [2.403, 2.462], "ICOHP_eV": [-3.46, -3.19], "ICOBI": [0.652, 0.626]}}, {"atoms": "1 Mo, bonded to 3 H of the added atoms", "rise_Å": 0.14, "Bader_charge_e": [1.33, 1.34], "change_of_Löwdin_charge_e": 0.06, "size_of_the_Hirshfeld_moment_μB": [0, 0.22], "back_bonds_an_atom": {"before": 6.0, "kept": 5.0, "broken": 1.0}, "kept_back_bonds": {"to": "S", "length_Å": [2.403, 2.524], "ICOHP_eV": [-3.46, -2.85], "ICOBI": [0.652, 0.608]}}, {"atoms": "2 S, bonded to 1 H of the added atoms", "rise_Å": 1.2, "Bader_charge_e": [-0.66, -0.28], "change_of_Löwdin_charge_e": -0.04, "back_bonds_an_atom": {"before": 3.0, "kept": 1.0, "broken": 2.0}, "kept_back_bonds": {"to": "Mo", "length_Å": [2.403, 2.658], "ICOHP_eV": [-3.46, -2.09], "ICOBI": [0.652, 0.525]}}, {"atoms": "2 S, bonded to 2 H of the added atoms", "rise_Å": 1.12, "Bader_charge_e": [-0.66, -0.15], "change_of_Löwdin_charge_e": 0.11, "back_bonds_an_atom": {"before": 3.0, "kept": 1.0, "broken": 2.0}, "kept_back_bonds": {"to": "Mo", "length_Å": [2.403, 2.72], "ICOHP_eV": [-3.46, -1.9], "ICOBI": [0.652, 0.44]}}], "broken_back_bonds_in_the_cell": 8, "the_cell's_net_and_summed_absolute_moments_μB": {"after": [-0.0, 1.4]}}, "levels_eV": {"about": "The edges are the highest filled and lowest empty levels on the mesh, from the vacuum over the top face.", "edges": {"r²SCAN+rVV10": {"before": {"whole_slab": [-6.16, -4.4]}, "after": {"whole_slab": [-4.92, -4.67]}}, "HSE06": {"before": {"whole_slab": [-6.38, -4.23]}, "after": {"whole_slab": [-5.23, -4.48]}}}, "rise_of_the_vacuum_level_over_the_held_atoms'_potential": {"r²SCAN+rVV10": -0.41, "RPBE": -0.39, "rev-vdW-DF2": -0.4, "HSE06": -0.41}}, "other_structures": {"others_that_r²SCAN+rVV10_relaxed_to_within_0.01_to_0.2_eV_a_cell": 4, "some_with_other_sites_or_bonds (which needn't be the next lowest)": [{"r²SCAN+rVV10_energy_above_this_one_eV_a_cell": 0.06, "added_atoms": "6 H bonded to 1 S; 4 H bonded to 3 Mo; 2 H bonded to 2 Mo. Broken bonds of the surface's own: 8."}, {"r²SCAN+rVV10_energy_above_this_one_eV_a_cell": 0.25, "added_atoms": "6 H bonded to 1 S; 5 H bonded to 3 Mo; 1 H bonded to 2 Mo. Broken bonds of the surface's own: 8."}, {"r²SCAN+rVV10_energy_above_this_one_eV_a_cell": 3.93, "added_atoms": "6 H bonded to 1 S; 6 H bonded to 3 Mo. Broken bonds of the surface's own: 0."}]}, "structure": {"about": "Relaxed in r²SCAN+rVV10, in Cartesian Å, and without its 0 deepest atoms.", "cell": [[12.693, 0.0, 0.0], [-6.346, 10.992, 0.0], [0.0, 0.0, 23.0]], "added": ["H 4.63 4.24 6.96", "H 1.47 9.82 6.92", "H 4.66 8.39 6.57", "H 7.74 2.99 6.46", "H 4.60 6.17 6.45", "H 7.67 0.79 6.40", "H 4.05 8.85 4.56", "H 2.37 8.82 4.55", "H 8.05 1.59 4.51", "H 4.87 6.49 4.39", "H 6.50 3.79 4.39", "H 3.12 10.90 3.87"], "others": ["S 3.54 7.66 6.37", "S 5.48 5.03 6.28", "S 6.64 2.22 6.28", "S 2.25 10.64 6.19", "S 9.49 3.67 5.13", "S 11.14 0.93 5.12", "S 6.35 9.14 5.12", "S -3.20 9.14 5.12", "S -1.61 6.40 5.12", "S -0.01 3.65 5.11", "S -0.12 9.09 5.11", "S 1.58 0.91 5.11", "S 7.90 6.38 5.11", "S 1.52 6.35 5.07", "S 4.69 0.86 5.06", "S 3.13 3.63 5.06", "Mo 3.25 7.40 3.71", "Mo 6.42 1.88 3.68", "Mo 4.85 4.63 3.66", "Mo 1.53 10.03 3.65", "Mo -1.59 4.58 3.56", "Mo -3.19 7.32 3.56", "Mo -4.76 10.07 3.56", "Mo 0.01 1.84 3.55", "Mo -1.61 10.05 3.54", "Mo -0.04 7.32 3.54", "Mo 1.57 4.56 3.54", "Mo 3.16 1.82 3.54", "Mo 9.52 1.89 3.52", "Mo 4.82 10.06 3.52", "Mo 6.35 7.32 3.52", "Mo 7.94 4.57 3.51", "S 7.93 6.41 2.01", "S 7.93 0.92 2.01", "S 6.35 3.67 2.01", "S 4.76 6.41 2.01", "S 9.52 3.67 2.01", "S -1.59 6.41 2.01", "S 0.00 9.16 2.01", "S 3.17 9.16 2.01", "S 1.59 6.41 2.01", "S -3.17 9.16 2.01", "S 6.35 9.16 2.01", "S 3.17 3.67 2.01", "S 4.76 0.92 2.01", "S 11.10 0.92 2.01", "S 0.00 3.67 2.01", "S 1.59 0.92 2.00"]}, "notes_on_the_results": {"doubts": ["In RPBE the program warned of: unconfirmed state.", "In rev-vdW-DF2 the program warned of: unconfirmed state."]}, "run_times": ["r²SCAN+rVV10 relaxation of the starting surface in our DFT code, with other functionals' single points (48 atoms): 445 s on 16 vCPUs (AMD EPYC).", "r²SCAN+rVV10 relaxations of a gas in our DFT code, with other functionals' single points, 4 runs (1 to 3 atoms): 29 to 671 s each on 8 vCPUs (AMD EPYC).", "relaxations with the treatment undone, on the learned potential PET-MAD-S (1.6): 18 s on 16 vCPUs (Intel Xeon 6975P-C).", "r²SCAN+rVV10 relaxations of the surfaces that products leave behind, in our DFT code, with other functionals' single points, 3 runs (47 to 57 atoms): 593 to 4,609 s each on 16 vCPUs (AMD EPYC).", "HSE06 single points in our DFT code, from r²SCAN+rVV10's states, 2 runs (47 to 60 atoms): 60 to 71 s each on one H100.", "basin hopping on the learned potentials PET-MAD-XS and PET-MAD-S (1.6), 4 runs (60 atoms): 1,658 to 2,154 s each on 16 vCPUs (AMD EPYC).", "random changes to structures, with no calculation: 10 s on 4 vCPUs (AMD EPYC).", "relaxations with a learned potential, and not DFT, 4 runs (60 atoms): 2 to 52 s each on one shared H100.", "r²SCAN+rVV10 relaxations of a coverage's candidates in our DFT code, with other functionals' single points, 4 runs (60 atoms): 1,245 to 16,045 s each on 16 vCPUs (AMD EPYC, Intel Xeon 6975P-C, Intel Xeon Platinum 8488C)."]}